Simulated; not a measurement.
{"subject": "A step of wet etching: the Si–Si bond of SiH₂–Si on an edge of a ten-atom cage cut from silicon and capped with H, as on a (100) face, attacked in water by H₂O₂ with NH₃, as an oxidant, with 3 further water molecules", "context": "The cluster is a free molecule that stands for one site of silicon, with no lattice to hold it. The etchant is met in the SC-1 clean. Clusters and etchants are crossed systematically, so this needn't be a workable etch, and one step's rate isn't a film's etch rate.", "cluster_smiles": "[SiH2]1[SiH]2[SiH2][SiH]3[SiH2][SiH]1[SiH2][SiH:2]([SiH2]2)[SiH2:1]3", "etchant_smiles": "[OH:3][OH:4].N", "numbered_atoms": "1 is the centre, 2 leaves it, and 3 or an atom like it attacks, and parts from 4. Protons on N, O, S and halogens are free to move, so the names are of the starting forms.", "total_charge": 0, "method": {"search": "A learned potential (OrbMol-v2), with a correction for the solvent that we fitted to DFT, searched at random for the complexes, intermediates and saddles, with protons passing directly or by way of the other molecules. It kept only paths on which the named etchant breaks the named bond, though a water may bind the centre too, and which leave the cluster's other bonds whole. So an attack by another of the molecules, on another bond or on a capping group may be faster. Most of that search ran on a quicker network that we taught to copy the potential, which then refined the lowest. All structures are closed shells, so no path by way of radicals, or of the solid's own electrons and holes, was searched.", "structures_and_vibrations": "B3LYP-D4 in PySCF, in a C-PCM continuum of water with SMD's radii (but at least 2 Å for metals), then converged the lowest candidates, followed each saddle downhill to both its ends by relaxations in short steps, and gave the vibrations, by differences of its forces. Its basis is def2-SVP on H to F, and def2-TZVP on heavier atoms without the main groups' f functions, with diffuse functions on N, chalcogens and halogens. Every structure, vibration and energy here is from DFT or beyond. ", "energies": "Final energies are single points by PySCF, in the def2-TZVPD basis with density fitting, in SMD's continuum of water at 25 °C, with SMD18's radii for Br and I and at least 2 Å for each metal. Elements past Kr have def2's scalar-relativistic core potentials, and there is no other relativity, no spin–orbit coupling and no counterpoise correction. The second continuum is C-PCM, with 1.2 times the van der Waals radii (1.32 Å for H, and at least 2.4 Å for metals) and no surface tensions. The values in a vacuum are on the same structures. There most ions with two or more negative charges don't bind their last electrons, which only the basis holds in. CCSD(T) is a composite estimate of its basis limit in a vacuum, with ωB97M-V's solvation energy added: Hartree–Fock in quadruple zeta, MP2's correlation extrapolated from triple and quadruple zeta (both by PySCF), and Psi4's DLPNO-CCSD(T) less its local MP2 in triple zeta, with its normal cut-offs, but for a tight one on pairs and looser ones on triples. The bases are jun-cc-pV(n+d)Z for H, B to F and Al to Cl, cc-pwCVnZ for the d block, and aug-cc-pwCVnZ less its highest diffuse shell for the heavier p block, with core potentials from Cu on. The d block's outer cores and the heavier p block's d shells are correlated, and other cores are frozen. On 14 small reactions of ours, the local approximation was 0.014 eV (0.6% of their mean size) from canonical CCSD(T) on average, and at most 0.04 eV (3%), and bound every complex a little too weakly.", "charges_and_bond_orders": "Charges, Wiberg's bond orders (both in intrinsic atomic orbitals) and frontier levels are ωB97M-V's in SMD. Atoms are numbered by their lines in that point's own structure, and angles are in degrees.", "free_energies": "A free energy adds to each method's energy the zero-point and thermal terms of a rigid rotor and harmonic oscillator, with Grimme's free-rotor entropy for soft modes, at 1 mol/L. Each state is the lowest arrangement that was found for it, with no symmetry number or entropy of conformers, so values are for one bond. Changes of conformer and of hydrogen bonds, the moves of protons away from an intermediate's centre or within the reactants' and products' complexes, and a metal's uptake of water are all taken to be fast.", "barriers_and_rates": "The barrier is the largest rise in free energy along the path, from the separate reactants, their complex, or any intermediate that is reached before that rise's top. B3LYP-D4, with estimated thermal terms, judges which minima off the path are so reached. But where such a minimum seemed deep enough to raise the barrier, and its way in lay within about 30 kJ/mol of that top, ωB97M-V at 25 °C settles it for all methods. Every method's barrier is along the path that is lowest by ωB97M-V, which needn't be its own lowest. Rates are Eyring's, with no tunnelling or recrossing. The continuum is that of pure water at 25 °C at every temperature, which is a rough stand-in for a hot or concentrated bath, and its own entropy is counted in the energy. Bringing molecules together costs a gas's entropy here, so a barrier from the separate reactants probably grows too fast with temperature, by roughly 15 kJ/mol in 100 K, and these rates give no reliable activation energy."}, "known_errors": "These calculations missed their check against measurements, in every method. On 31 measured rates of molecules in water, ωB97M-V's barriers are 13 kJ/mol (17%) off on average, which is over a hundredfold in rate. It orders 49 of 53 clearly different pairs of molecules' rates rightly, but its differences are about as far off as the measured ones are large. Against 19 etch rates of Si, Ge and their compounds, each taken as one site's barrier, it's 27 kJ/mol (30%) off, and orders only 16 of 21 clear pairs rightly, so it doesn't predict selectivities. Its 22 activation energies are 30 kJ/mol (51%) too low on average. No molecule tested an oxidation, fluoride's attack on Si, or any bond of Si or Ge but Si–O, and nothing tested HfO₂, ZrO₂, a low-k film or any III–V compound but AlN. For Si–Si and Si–H bonds, ωB97M-V's barriers are 4 kJ/mol (5%) off on average against five etch rates of silicon, in baths with no oxidant. In our oxidations by peroxides, ωB97M-V is on average 14 kJ/mol (about 12% of the barrier) above CCSD(T) at 100 highest saddles whose O–O is over 1.7 Å, by up to 49, but on average level with it at 292 shorter ones. So a barrier with a long O–O is probably too high, and its choice between two mechanisms with unlike O–O lengths is unreliable. The products' complex is the lowest oxidised form that was found, which may lie further steps beyond the last saddle. In our own tests, three new searches in place of the one, with an earlier and less thorough way of following them up, moved 102 barriers by 4 kJ/mol (6%) on average, 13 of them by over 10, and by at most 26. Converging and vibrating the structures again in a triple-zeta basis on every atom moved 21 smaller cases' barriers by 1.2 kJ/mol (1.4%) on average, and by at most 4. The forces leave out the grid's response. Adding it, on a finer grid, moved 34 structures' free energies by 0.3 kJ/mol on average (0.4% of a typical barrier), and by at most 3.", "separate_reactants": {"about": "The zero of every level is the cluster alone at 1 mol/L, and the etchant together with its waters at 1 mol/L, each in the continuum. That leaves out the coming together of NH₃ and H₂O₂ from a dilute bath, whose free energy is +3 kJ/mol by ωB97M-V at 1 mol/L, from three waters round each.", "cluster": {"centre": "Si10", "centre's_charge": 0.24, "centre's_neighbours": [{"atoms": "Si10–Si8", "group": "SiH(Si)(Si), which leaves", "length_ang": 2.347, "bond_order": 0.99, "charge": 0.03}, {"atoms": "Si10–Si4", "group": "SiH(Si)(Si)", "length_ang": 2.348, "bond_order": 0.99, "charge": 0.03, "angle_from_the_leaving_atom": 110}, {"atoms": "Si10–H25", "group": "H", "length_ang": 1.49, "bond_order": 0.96, "charge": -0.1, "angle_from_the_leaving_atom": 110}, {"atoms": "Si10–H26", "group": "H", "length_ang": 1.49, "bond_order": 0.96, "charge": -0.1, "angle_from_the_leaving_atom": 110}], "highest_filled_eV": -9.508, "lowest_empty_eV": 0.382}, "etchant_with_its_waters": {"molecules": "H₂O₂ + NH₃ + 3 H₂O", "highest_filled_eV": -10.094}}, "mechanism": "oxidation in several steps", "lowest_path_found": [{"point": "the reactants' complex", "molecules": "Si₁₀H₁₆ + H₂O₂ + NH₃ + 3 H₂O", "free_energy_at_25_C_kJ_per_mol": {"ωB97M-V": 25.3, "PBE0-D3(BJ)": 23.0, "r²SCAN-D4": 26.8, "LC-ωPBE-D3(BJ)": 23.7, "ωB97M-V in C-PCM": 35.5}, "energy_without_thermal_terms_by_ωB97M-V_kJ_per_mol": -27.4, "centre": "Si10", "centre's_charge": 0.24, "centre's_neighbours": [{"atoms": "Si10–Si8", "group": "SiH(Si)(Si), which leaves", "length_ang": 2.347, "bond_order": 0.99, "charge": 0.04}, {"atoms": "Si10–Si4", "group": "SiH(Si)(Si)", "length_ang": 2.346, "bond_order": 0.99, "charge": 0.03, "angle_from_the_leaving_atom": 110}, {"atoms": "Si10–H31", "group": "H", "length_ang": 1.491, "bond_order": 0.96, "charge": -0.11, "angle_from_the_leaving_atom": 110}, {"atoms": "Si10–H32", "group": "H", "length_ang": 1.49, "bond_order": 0.96, "charge": -0.1, "angle_from_the_leaving_atom": 110}], "imaginary_modes_counted_as_real_per_cm": ["17i"]}, {"point": "saddle 1", "what": "Between the two ends of its descents, Si10–O11 forms.", "unstable_mode_per_cm": "103i", "that_mode_mostly_changes": ["Si10–O11"], "free_energy_at_25_C_kJ_per_mol": {"ωB97M-V": 58.6, "PBE0-D3(BJ)": 57.8, "r²SCAN-D4": 53.9, "LC-ωPBE-D3(BJ)": 61.0, "ωB97M-V in C-PCM": 62.1}, "energy_without_thermal_terms_by_ωB97M-V_kJ_per_mol": 1.7, "centre": "Si10", "centre's_charge": 0.36, "centre's_neighbours": [{"atoms": "Si10–Si8", "group": "SiH(Si)(Si), which leaves", "length_ang": 2.402, "bond_order": 0.89, "charge": -0.03}, {"atoms": "Si10–Si4", "group": "SiH(Si)(Si)", "length_ang": 2.348, "bond_order": 0.97, "charge": 0.02, "angle_from_the_leaving_atom": 104}, {"atoms": "Si10–O11", "group": "O(O)", "length_ang": 2.352, "bond_order": 0.16, "charge": -0.53, "hydrogen_bonds_accepted": 2, "angle_from_the_leaving_atom": 175}, {"atoms": "Si10–H31", "group": "H", "length_ang": 1.485, "bond_order": 0.94, "charge": -0.12, "angle_from_the_leaving_atom": 100}, {"atoms": "Si10–H32", "group": "H", "length_ang": 1.49, "bond_order": 0.93, "charge": -0.14, "angle_from_the_leaving_atom": 98}], "other_imaginary_modes_counted_as_real_per_cm": ["6i"]}, {"point": "intermediate 1", "what": "an adduct", "molecules": "Si₁₀H₁₇O₂⁻ + NH₄⁺ + 3 H₂O", "free_energy_at_25_C_kJ_per_mol": {"ωB97M-V": 45.9, "PBE0-D3(BJ)": 47.2, "r²SCAN-D4": 41.4, "LC-ωPBE-D3(BJ)": 54.1, "ωB97M-V in C-PCM": 50.4}, "energy_without_thermal_terms_by_ωB97M-V_kJ_per_mol": -15.5, "centre": "Si10", "centre's_charge": 0.5, "centre's_neighbours": [{"atoms": "Si10–Si8", "group": "SiH(Si)(Si), which leaves", "length_ang": 2.366, "bond_order": 0.92, "charge": -0.01}, {"atoms": "Si10–Si4", "group": "SiH(Si)(Si)", "length_ang": 2.487, "bond_order": 0.77, "charge": -0.09, "angle_from_the_leaving_atom": 97}, {"atoms": "Si10–O11", "group": "O(O)", "length_ang": 1.95, "bond_order": 0.34, "charge": -0.52, "hydrogen_bonds_accepted": 2, "angle_from_the_leaving_atom": 85}, {"atoms": "Si10–H31", "group": "H", "length_ang": 1.493, "bond_order": 0.9, "charge": -0.16, "angle_from_the_leaving_atom": 121}, {"atoms": "Si10–H32", "group": "H", "length_ang": 1.495, "bond_order": 0.9, "charge": -0.16, "angle_from_the_leaving_atom": 121}]}, {"point": "saddle 2", "what": "Between the two ends of its descents, Si8–O11 forms, Si10–Si8 breaks, O11–O12 breaks and H33 moves from N13 to O12.", "unstable_mode_per_cm": "505i", "that_mode_mostly_changes": ["O11–O12", "Si8–O11"], "free_energy_at_25_C_kJ_per_mol": {"ωB97M-V": 82.9, "PBE0-D3(BJ)": 75.9, "r²SCAN-D4": 44.5, "ωB97M-V in C-PCM": 89.5}, "energy_without_thermal_terms_by_ωB97M-V_kJ_per_mol": 16.5, "centre": "Si10", "centre's_charge": 0.58, "centre's_neighbours": [{"atoms": "Si10–Si8", "group": "SiH(Si)(Si), which leaves", "length_ang": 2.52, "bond_order": 0.62, "charge": -0.02}, {"atoms": "Si10–Si4", "group": "SiH(Si)(Si)", "length_ang": 2.355, "bond_order": 0.95, "charge": 0.0, "angle_from_the_leaving_atom": 104}, {"atoms": "Si10–O11", "group": "O(O)", "length_ang": 1.77, "bond_order": 0.52, "charge": -0.58, "hydrogen_bonds_accepted": 1, "angle_from_the_leaving_atom": 69}, {"atoms": "Si10–H31", "group": "H", "length_ang": 1.529, "bond_order": 0.81, "charge": -0.22, "angle_from_the_leaving_atom": 87}, {"atoms": "Si10–H32", "group": "H", "length_ang": 1.509, "bond_order": 0.84, "charge": -0.2, "angle_from_the_leaving_atom": 148}], "other_changing_bonds": [{"atoms": "Si8–O11", "length_ang": 2.518, "bond_order": 0.18}, {"atoms": "O11–O12", "length_ang": 1.644, "bond_order": 0.79}]}, {"point": "the products' complex", "molecules": "Si₁₀H₁₇O₂⁻ + NH₄⁺ + 3 H₂O", "free_energy_at_25_C_kJ_per_mol": {"ωB97M-V": -430.3, "PBE0-D3(BJ)": -414.5, "r²SCAN-D4": -431.1, "LC-ωPBE-D3(BJ)": -418.9, "ωB97M-V in C-PCM": -426.7}, "energy_without_thermal_terms_by_ωB97M-V_kJ_per_mol": -498.8, "centre": "Si10", "centre's_charge": 0.88, "centre's_neighbours": [{"atoms": "Si10–Si8", "group": "SiH(O)(Si)(Si), which leaves", "length_ang": 4.735, "bond_order": 0, "charge": 0.73}, {"atoms": "Si10–Si4", "group": "SiH(Si)(Si)", "length_ang": 2.348, "bond_order": 0.95, "charge": -0.03}, {"atoms": "Si10–O11", "group": "OH", "length_ang": 1.654, "bond_order": 0.77, "charge": -0.92, "hydrogen_bonds_accepted": 1}, {"atoms": "Si10–H31", "group": "H", "length_ang": 1.487, "bond_order": 0.93, "charge": -0.15}, {"atoms": "Si10–H32", "group": "H", "length_ang": 1.492, "bond_order": 0.9, "charge": -0.18}]}], "barrier": {"at_25_C_kJ_per_mol": {"ωB97M-V": 82.9, "PBE0-D3(BJ)": 75.9, "r²SCAN-D4": 53.9, "ωB97M-V in C-PCM": 89.5}, "range_over_the_methods_kJ_per_mol": 55.9, "that_range_as_percent_of_ωB97M-V's_barrier": 67, "by_ωB97M-V_it_runs": "from the separate reactants to saddle 2", "its_parts_by_ωB97M-V_kJ_per_mol": {"energy_in_a_vacuum": 46.5, "the_continuum": -30.1, "zero_point_energy": 7.2, "thermal_enthalpy": -0.2, "minus_T_times_entropy": 59.3}, "the_same_rise_by_the_structures'_B3LYP-D4_kJ_per_mol": 87.6}, "rates": [{"celsius": 25, "barrier_by_ωB97M-V_kJ_per_mol": 82.9, "log10_of_the_rate_per_second_with_1_mol_per_L_of_etchant_with_its_parts_together": {"ωB97M-V": -1.7, "PBE0-D3(BJ)": -0.5, "r²SCAN-D4": 3.4, "LC-ωPBE-D3(BJ)": -6.4, "ωB97M-V in C-PCM": -2.9}}, {"celsius": 80, "barrier_by_ωB97M-V_kJ_per_mol": 94.0, "log10_of_the_rate_per_second_with_1_mol_per_L_of_etchant_with_its_parts_together": {"ωB97M-V": -1.0, "PBE0-D3(BJ)": 0.0, "r²SCAN-D4": 3.4, "LC-ωPBE-D3(BJ)": -5.0, "ωB97M-V in C-PCM": -2.0}}], "net_reaction": {"about": "That bond's reaction with the neutral reagent, between separate molecules in the continuum with no explicit water, each at 1 mol/L but for water, which is pure. The path's own products may differ from these, as by taking up water. Against eight measured equilibria, ωB97M-V's net reactions are 28 kJ/mol (109%) too favourable for the four in which HF replaces a borate's OH, and 6 (47%) off on average for the rest.", "smiles": "OO + [SiH2]1[SiH]2[SiH2][SiH]3[SiH2][SiH]1[SiH2][SiH]([SiH2]2)[SiH2]3 >> O + O1[SiH2][SiH]2[SiH2][SiH]3[SiH2][SiH]1[SiH2][SiH]([SiH2]2)[SiH2]3", "free_energy_at_25_C_kJ_per_mol": {"ωB97M-V": -463.4, "PBE0-D3(BJ)": -438.4, "r²SCAN-D4": -453.0, "LC-ωPBE-D3(BJ)": -452.1, "CCSD(T)": -468.3, "ωB97M-V in C-PCM": -465.5}, "energy_without_thermal_terms_by_ωB97M-V_kJ_per_mol": -477.6}, "other_saddles_or_held_points": {"about": "These are the structures' own B3LYP-D4 energies, with no thermal terms, above the reactants' complex. None is on the paths above.", "list": [{"between": ["the reactants' complex", "an intermediate with the bond whole"], "is_a_saddle": true, "energy_kJ_per_mol": 30.4, "changing_bonds_ang": ["Si–O 2.40"]}, {"between": ["the reactants' complex", "the products' complex"], "is_a_saddle": true, "energy_kJ_per_mol": 48.6, "changing_bonds_ang": ["Si–Si 2.55", "Si–O 2.65", "O–O 1.61"]}, {"between": ["the products' complex", "an intermediate with the bond whole"], "is_a_saddle": true, "energy_kJ_per_mol": 51.4, "changing_bonds_ang": ["Si–Si 2.46", "Si–O 2.52", "O–O 1.65"]}]}, "starts_in_the_search": 8532, "series": ["A bond on an edge of a ten-atom cage cut from silicon and capped with H, as on a (100) face, in which what changes is the centre's groups", "Si–Si bonds of a centre with H in cages cut from silicon, in which what changes is the site", "MH₂–M′ in a ten-atom cage, as on a (100) face, in which what changes is the elements", "SiH₂–Si on an edge of a ten-atom cage cut from silicon and capped with H, as on a (100) face with each etchant"], "structures_ang": {"the separate cluster": ["Si 2.608 -0.470 -0.555", "Si 1.339 -1.629 1.045", "Si -0.480 -2.666 -0.016", "Si -1.821 -1.046 -1.058", "Si -0.543 0.114 -2.649", "Si 1.279 1.159 -1.601", "Si 0.479 2.664 0.014", "Si -0.793 1.516 1.619", "Si 0.545 -0.113 2.651", "Si -2.605 0.468 0.556", "H 3.126 -1.426 -1.574", "H 3.776 0.179 0.103", "H 2.189 -2.660 1.708", "H -1.287 -3.418 0.986", "H 0.016 -3.638 -1.030", "H -2.979 -1.706 -1.727", "H -0.052 -0.833 -3.688", "H -1.392 1.138 -3.322", "H 2.089 1.896 -2.615", "H -0.364 3.701 -0.643", "H 1.624 3.352 0.674", "H -1.299 2.478 2.642", "H -0.253 -0.840 3.678", "H 1.694 0.539 3.339", "H -3.433 -0.253 1.562", "H -3.466 1.494 -0.097"], "the reactants' complex": ["Si 1.402 2.047 -3.180", "Si 0.661 0.128 -4.313", "Si -1.445 -0.499 -3.487", "Si -1.292 -0.943 -1.188", "Si -0.543 0.976 -0.067", "Si 1.566 1.604 -0.881", "Si 3.095 -0.147 -0.558", "Si 2.348 -2.081 -1.658", "Si 2.178 -1.628 -3.955", "Si 0.240 -2.682 -0.820", "O -2.341 -0.059 4.519", "O -2.352 1.194 3.805", "N -3.917 0.618 1.743", "O 0.110 2.384 3.661", "O -0.371 -1.499 3.392", "O 1.748 0.211 3.498", "H 2.731 2.461 -3.711", "H 0.448 3.167 -3.414", "H 0.563 0.415 -5.774", "H -1.930 -1.708 -4.208", "H -2.426 0.597 -3.723", "H -2.630 -1.338 -0.658", "H -1.512 2.090 -0.272", "H -0.465 0.695 1.387", "H 2.043 2.823 -0.165", "H 4.432 0.248 -1.082", "H 3.248 -0.425 0.899", "H 3.317 -3.193 -1.434", "H 1.715 -2.847 -4.677", "H 3.516 -1.258 -4.494", "H 0.338 -2.952 0.643", "H -0.231 -3.929 -1.484", "H -1.608 -0.574 4.076", "H -2.947 0.990 2.983", "H -0.783 1.961 3.709", "H -4.893 0.554 2.042", "H -3.883 1.318 0.998", "H 0.202 2.874 4.492", "H 2.247 0.259 2.669", "H -0.557 -1.702 2.462", "H 0.437 -0.924 3.373", "H 1.224 1.052 3.539", "H -3.681 -0.280 1.314"], "saddle 1": ["Si -4.129 -1.118 -1.660", "Si -2.340 -0.428 -3.015", "Si -0.346 -1.272 -2.114", "Si -0.016 -0.485 0.072", "Si -1.846 -1.115 1.399", "Si -3.854 -0.285 0.517", "Si -3.697 2.054 0.448", "Si -1.816 2.661 -0.817", "Si -2.222 1.915 -3.005", "Si 0.270 1.846 0.053", "O 2.402 1.195 0.803", "O 3.263 2.369 0.824", "N 3.758 -0.545 -0.649", "O 2.108 0.372 3.275", "O 2.188 -2.338 3.072", "O 3.538 -2.991 0.783", "H -5.413 -0.620 -2.232", "H -4.201 -2.606 -1.630", "H -2.533 -0.949 -4.401", "H -0.385 -2.763 -2.103", "H 0.809 -0.867 -2.968", "H 1.177 -1.188 0.614", "H -1.658 -0.609 2.788", "H -1.900 -2.603 1.473", "H -5.002 -0.721 1.368", "H -4.953 2.622 -0.121", "H -3.580 2.567 1.844", "H -1.796 4.159 -0.871", "H -1.120 2.342 -3.915", "H -3.488 2.475 -3.563", "H 0.286 2.543 1.364", "H 1.170 2.447 -0.971", "H 2.253 0.727 2.340", "H 2.997 2.842 0.013", "H 4.732 -0.248 -0.763", "H 3.336 -0.644 -1.578", "H 3.204 0.187 -0.066", "H 2.836 0.730 3.803", "H 2.180 -1.350 3.184", "H 2.592 -2.682 3.883", "H 3.083 -2.773 1.636", "H 4.383 -3.388 1.041", "H 3.729 -1.466 -0.157"], "intermediate 1": ["Si -0.212 1.062 4.361", "Si 1.878 0.902 3.305", "Si 2.330 2.883 2.137", "Si 0.713 3.114 0.449", "Si -1.278 3.525 1.626", "Si -1.872 1.573 2.781", "Si -1.965 -0.167 1.213", "Si 0.091 -0.463 0.118", "Si 1.778 -0.815 1.712", "Si 0.573 1.362 -1.310", "O 0.457 0.038 -2.738", "O 0.707 0.647 -4.039", "N -2.120 -3.305 -1.818", "O -2.108 -0.775 -2.999", "O 2.062 -2.128 -2.778", "O 0.477 -4.275 -2.217", "H -0.169 2.125 5.406", "H -0.537 -0.219 5.051", "H 2.927 0.590 4.322", "H 2.378 4.027 3.096", "H 3.701 2.767 1.555", "H 1.039 4.428 -0.212", "H -1.194 4.661 2.592", "H -2.393 3.857 0.687", "H -3.190 1.707 3.471", "H -2.341 -1.444 1.888", "H -3.029 0.118 0.207", "H -0.027 -1.760 -0.609", "H 1.522 -2.119 2.390", "H 3.095 -0.937 1.023", "H -0.521 2.125 -1.979", "H 1.970 1.655 -1.755", "H -1.160 -3.702 -1.974", "H 1.676 0.755 -4.042", "H -2.307 -3.248 -0.812", "H -2.170 -2.342 -2.240", "H -2.822 -3.912 -2.253", "H -2.634 -0.126 -2.507", "H -1.168 -0.463 -2.909", "H 2.720 -2.003 -2.077", "H 1.480 -1.322 -2.729", "H 0.571 -4.888 -2.962", "H 1.072 -3.509 -2.432"], "saddle 2": ["Si 1.167 0.854 -4.104", "Si 3.109 0.291 -2.909", "Si 3.541 2.033 -1.400", "Si 1.790 2.179 0.151", "Si -0.195 2.638 -1.017", "Si -0.657 0.997 -2.632", "Si -0.927 -1.128 -1.673", "Si 0.912 -1.523 -0.283", "Si 2.771 -1.703 -1.717", "Si 1.575 0.209 1.423", "O -0.165 -0.107 1.498", "O -0.999 0.896 2.498", "N -3.358 0.675 1.137", "O -3.901 -2.094 1.400", "O -1.151 -0.764 4.759", "O -1.405 -2.348 2.511", "H 0.889 -0.175 -5.147", "H 1.375 2.152 -4.808", "H 4.250 0.141 -3.862", "H 3.699 3.310 -2.156", "H 4.831 1.782 -0.695", "H 2.068 3.359 1.030", "H -0.088 3.953 -1.715", "H -1.345 2.749 -0.075", "H -1.874 1.391 -3.404", "H -2.206 -1.185 -0.912", "H -1.049 -2.114 -2.789", "H 0.749 -2.881 0.329", "H 2.588 -2.816 -2.695", "H 4.011 -2.012 -0.948", "H 2.983 -0.386 1.362", "H 1.658 0.604 2.877", "H -2.459 0.793 1.685", "H -0.999 0.364 3.330", "H -4.096 1.258 1.544", "H -3.209 0.960 0.164", "H -3.644 -0.331 1.168", "H -3.916 -2.531 0.535", "H -3.008 -2.298 1.773", "H -0.302 -0.890 5.209", "H -1.222 -1.518 4.132", "H -0.893 -1.626 2.069", "H -0.900 -3.161 2.355"], "the products' complex": ["Si 1.218 2.453 -3.459", "Si -0.939 1.751 -2.866", "Si -1.547 2.584 -0.750", "Si 0.122 2.773 0.904", "Si 2.314 2.976 0.083", "Si 2.736 1.699 -1.837", "Si 2.593 -0.632 -1.561", "Si 0.428 -1.568 -1.385", "Si -0.965 -0.590 -3.014", "Si 0.141 1.079 2.531", "O 0.942 -0.272 2.014", "O -0.223 -1.421 0.094", "N -2.812 -1.099 0.661", "O -0.335 -3.616 1.685", "O -2.938 -3.343 2.413", "O 1.373 -2.454 3.599", "H 1.288 3.939 -3.551", "H 1.560 1.903 -4.802", "H -1.924 2.318 -3.836", "H -2.072 3.962 -0.976", "H -2.681 1.784 -0.205", "H -0.192 4.035 1.642", "H 2.576 4.401 -0.271", "H 3.263 2.614 1.175", "H 4.124 2.027 -2.284", "H 3.435 -1.029 -0.395", "H 3.239 -1.218 -2.775", "H 0.608 -3.009 -1.767", "H -2.367 -1.080 -2.861", "H -0.516 -0.956 -4.390", "H 0.872 1.582 3.724", "H -1.250 0.740 2.952", "H -2.989 -0.192 1.101", "H 0.504 -0.750 1.208", "H -1.780 -1.179 0.381", "H -3.023 -1.867 1.335", "H -3.411 -1.185 -0.166", "H 0.277 -3.350 2.407", "H -0.287 -2.852 1.051", "H -2.994 -3.125 3.356", "H -1.971 -3.496 2.237", "H 2.302 -2.719 3.527", "H 1.302 -1.618 3.075"]}, "run_times": ["search by a learned potential (OrbMol-v2) plus a model of solvation (43 atoms): 1,670 s on 32 vCPUs (Intel Xeon).", "convergence of saddles, with the descents to their ends, by B3LYP-D4 in C-PCM water, in PySCF, 5 runs (43 atoms): 1,587 to 3,129 s each on 32 vCPUs (AMD EPYC).", "relaxation of the lowest candidates by B3LYP-D4 in C-PCM water, in PySCF, 4 runs (43 atoms): 154 to 1,610 s each on 32 vCPUs (AMD EPYC, Intel Xeon).", "vibrations by B3LYP-D4 in C-PCM water, in PySCF, 17 runs (26 to 43 atoms): 543 to 2,277 s each on 32 vCPUs (AMD EPYC, Intel Xeon).", "def2-TZVPD single points in PySCF, in four functionals in SMD water, and in ωB97M-V also in C-PCM and a vacuum, 8 runs (43 atoms): 1,123 to 1,867 s each on 16 vCPUs (AMD EPYC, Intel Xeon).", "search by a learned potential (OrbMol-v2) plus a model of solvation, 3 runs (17 to 27 atoms): 37 to 508 s each on 16 vCPUs (AMD EPYC, Intel Xeon).", "relaxation of the lowest candidates by B3LYP-D4 in C-PCM water, in PySCF, 2 runs (26 to 27 atoms): 52 to 148 s each on 16 vCPUs (AMD EPYC, Intel Xeon).", "relaxation of the lowest candidates by B3LYP-D4 in C-PCM water, in PySCF, 3 runs (3 to 17 atoms): 17 to 174 s each on 4 vCPUs (AMD EPYC).", "vibrations by B3LYP-D4 in C-PCM water, in PySCF (17 atoms): 131 s on 16 vCPUs (Intel Xeon).", "search by a learned potential (OrbMol-v2) plus a model of solvation, 2 runs (3 to 4 atoms): 10 to 60 s each on 4 vCPUs (AMD EPYC).", "vibrations by B3LYP-D4 in C-PCM water, in PySCF, 2 runs (3 to 4 atoms): 7 to 13 s each on 4 vCPUs (AMD EPYC).", "def2-TZVPD single points in PySCF, in four functionals in SMD water, and in ωB97M-V also in C-PCM and a vacuum, 4 runs (3 to 26 atoms): 18 to 874 s each on 4 vCPUs (AMD EPYC).", "def2-TZVPD single points in PySCF, in four functionals in SMD water, and in ωB97M-V also in C-PCM and a vacuum (27 atoms): 681 s on 8 vCPUs (Intel Xeon)."]}